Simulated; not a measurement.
{"formula": "Zr5Al3N", "space_group": "P6_3/mcm", "property": "Raman spectrum", "method": {"name": "harmonic modes at Γ, from force constants by perturbation theory in r²SCAN", "program": "The DFT code, with our own scripts for the modes and their symmetries", "known_error": "In our tests on 8 metals, half of 23 measured Raman lines were met within 2.1%, but three were 13 to 15% off."}, "notes": ["The lines' areas aren't calculated.", "The k-points can move a metal's low modes far: in our tests a denser mesh raised one by half in one metal, and made a large imaginary one real in another."], "caution": "Some of these results are doubtful; see the notes after them.", "values": {"lines_allowed_by_symmetry": 10, "strongest_line_cm-1": null, "strongest_line_percent_of_area": null, "strongest_line_efficiency_1e-9_per_cm_per_sr": null, "total_efficiency_1e-9_per_cm_per_sr": null, "lines": [{"frequency_cm-1": 28, "symmetry": "E1g", "kinetic_energy_and_motion": "Zr 71%, Al 29%"}, {"frequency_cm-1": 122, "symmetry": "E1g", "kinetic_energy_and_motion": "Zr 99%"}, {"frequency_cm-1": 125, "symmetry": "E2g", "kinetic_energy_and_motion": "Zr 89%"}, {"frequency_cm-1": 145, "symmetry": "E2g", "kinetic_energy_and_motion": "Zr 99%"}, {"frequency_cm-1": 179, "symmetry": "E2g", "kinetic_energy_and_motion": "Zr 92%"}, {"frequency_cm-1": 240, "symmetry": "E1g", "kinetic_energy_and_motion": "Al 71%, Zr 29%"}, {"frequency_cm-1": 248, "symmetry": "A1g", "kinetic_energy_and_motion": "Zr 94%"}, {"frequency_cm-1": 288, "symmetry": "A1g", "kinetic_energy_and_motion": "Al 94%"}, {"frequency_cm-1": 298, "symmetry": "E2g", "kinetic_energy_and_motion": "Al 83%, Zr 17%"}, {"frequency_cm-1": 314, "symmetry": "E2g", "kinetic_energy_and_motion": "Al 96%"}], "optical_modes_by_where_symmetry_allows_them": {"Raman": "2A1g + 3E1g + 5E2g", "infrared": "3A2u + 5E1u", "neither Raman nor infrared": "3A2g + B1g + 4B1u + 2B2g + 2B2u + 4E2u"}}, "structure": {"cell": {"a": 8.228, "c": 5.644}, "sites": [["Zr", "4d", "1/3", "2/3", 0], ["Zr", "6g", 0.2228, 0, 0.25], ["Al", "6g", 0.597, 0, 0.25], ["N", "2b", 0, 0, 0]], "relaxed_in": "r²SCAN", "starting_structure": "a calculated one from the Materials Project"}, "ground_state": {"method": "r²SCAN", "program": "dft", "energy_above_hull_meV_per_atom": 52, "magnetic_order": "none"}, "notes_on_the_results": {"notes": ["In r²SCAN the crystal has no gap, so any laser would be in resonance.", "A separate calculation of its harmonic spectrum, by frozen waves, found no imaginary mode at its own wavevectors."]}, "run_times": {"this_property": ["r²SCAN DFPT Γ-point phonons with their ground state (18 atoms, 324 k-points): 27 min on 16 vCPUs (Intel Xeon)."]}}